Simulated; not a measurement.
{"formula": "SrC2O2N2", "space_group": "R3c", "property": "spin–orbit splittings at the band edges", "method": {"name": "r²SCAN with spin–orbit coupling", "program": "dft", "known_error": "In our tests on 11 semiconductors with no atom heavier than tellurium, r²SCAN's split-off energies were typically 5% under the measured ones (in Carrier and Wei, arXiv:cond-mat/0403409), while its gaps are usually too narrow, and its spin splittings have had only one test against measurement (Sakano et al., arXiv:1205.3005)."}, "notes": ["The bands, and so the gap, were made self-consistent with spin–orbit coupling, with no atom moved.", "Coordinates of k are in the reciprocal axes of the conventional cell.", "The remaining notes are on the crystal's structure and ground state.", "The gap in r²SCAN is typically 20 to 30% too narrow, by our tests."], "values": {"r²SCAN_gap_without_the_coupling_eV": 4.47, "r²SCAN_gap_with_the_coupling_eV": 4.47, "valence_top_at": "Γ", "conduction_bottom_at": "near k = (0.49, 0.49, 0)", "valence_spin_splitting_meV": 0, "conduction_spin_splitting_meV": 0, "conduction_spin_splitting_coefficient_α_eV_Å": "under 0.05"}, "structure": {"cell": {"a": 11.913, "c": 12.558}, "sites": [["Sr", "18b", 0.0049, 0.3574, 0], ["C", "18b", 0.1204, 0.022, 0.1416], ["C", "18b", 0.1263, 0.0423, 0.8811], ["O", "18b", 0.141, 0.4277, 0.8132], ["O", "18b", 0.1703, 0.4175, 0.5421], ["N", "18b", 0.0231, 0.1247, 0.6406], ["N", "18b", 0.0441, 0.1306, 0.3827]], "relaxed_in": "r²SCAN", "starting_structure": "a measured one from the Crystallography Open Database"}, "ground_state": {"method": "r²SCAN", "program": "dft", "energy_above_hull_meV_per_atom": 0, "magnetic_order": "none"}, "notes_on_the_results": {"notes": ["Without the coupling, neither edge is a threefold level that lies clear of the other bands, so no split-off energy is given.", "Spins at the valence edge: the band's two branches lie within 1 meV of each other. At Γ the level is fourfold, or nearly, so no one Rashba coefficient describes it.", "Spins at the conduction edge: the band's two branches lie within 1 meV of each other. Near the zone-boundary point k = (0.5, 0.5, 0) they have no splitting that is linear in k, or one with a coefficient under 0.05 eV Å."]}, "run_times": {"this_property": ["r²SCAN+SOC single point with band energies (42 atoms, 3×3×3 k-mesh, with a search for the band edges): 17 min on 16 vCPUs (AMD EPYC)."]}}